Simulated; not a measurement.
{"formula": "NbSb3(PO4)6", "space_group": "R3", "property": "refractive index and optical absorption", "method": {"name": "r²SCAN by independent particles, moved to HSE06's gap, without excitons, local fields, phonons or spin–orbit coupling", "program": "dft", "known_error": "In our tests on 54 crystals with direct gaps over 1.2 eV, it missed the refractive index measured below the gap by 3% on average, while Abbe numbers were about a quarter too high, and absorption near the edge was often only half the measured."}, "notes": ["If p, d or f levels of Sb form a band edge, spin–orbit coupling mixes them, which can brighten a weak or forbidden transition, though not one that parity forbids.", "The onsets share the error of HSE06's gap. In our tests on 25 oxides of early transition metals to which it gave 2 to 4 eV, HSE06 missed the measured gap, mostly an edge of absorption, by 0.4 eV on average, and was usually too wide.", "The remaining notes are on the crystal's structure and ground state.", "The gap in r²SCAN is typically 20 to 30% too narrow, by our tests."], "values": {"refractive_index_at_long_wavelengths": 1.77, "electronic_permittivity": 3.13, "refractive_index_at_589_nm": 1.82, "refractive_index_at_589_nm_by_polarisation": {"across c": 1.83, "along c": 1.81}, "birefringence_at_long_wavelengths": 0.016, "birefringence_at_589_nm": 0.016, "abbe_number": null, "onset_of_direct_absorption_at_1_per_μm_eV": 3.02, "onset_above_band_gap_eV": 0.41, "onset_of_direct_absorption_at_10_per_μm_eV": 3.18, "direct_absorption_at_589_nm_per_μm": 0, "efficiency_of_an_ideal_solar_cell_0.5_μm_thick_by_direct_absorption_percent": 3.6}, "structure": {"cell": {"a": 8.567, "c": 22.251}, "sites": [["Nb", "3a", 0, 0, -0.0004], ["Sb", "3a", 0, 0, 0.2147], ["Sb", "3a", 0, 0, 0.4988], ["Sb", "3a", 0, 0, 0.7181], ["P", "9b", 0.0528, 0.6769, 0.2777], ["P", "9b", 0.0801, 0.3839, 0.7778], ["O", "9b", 0.0029, 0.1783, 0.7737], ["O", "9b", 0.0306, 0.8177, 0.9551], ["O", "9b", 0.0657, 0.8452, 0.5613], ["O", "9b", 0.0824, 0.8686, 0.2663], ["O", "9b", 0.1583, 0.7005, 0.3369], ["O", "9b", 0.1628, 0.3944, 0.1184], ["O", "9b", 0.1883, 0.4648, 0.7198], ["O", "9b", 0.2131, 0.4462, 0.8322]], "relaxed_in": "r²SCAN", "starting_structure": "a calculated one from the Alexandria database"}, "ground_state": {"method": "r²SCAN", "program": "dft", "energy_above_hull_meV_per_atom": 2, "magnetic_order": "none"}, "notes_on_the_results": {"notes": ["Every transition is moved up by 0.81 eV, which makes the least direct gap 2.68 eV, as in HSE06. The band gap in HSE06 is 2.62 eV, and without phonons nothing is absorbed between the two.", "The transition across r²SCAN's least direct gap, at Γ, is forbidden or nearly so: its Kane energy 2|p|²/m is under 0.01 eV. No transition at that point up to 3.0 eV higher has a mean Kane energy of 1 eV.", "Direct absorption that is under 1 per μm, but can still matter in a thick piece, begins at the least direct gap of 2.68 eV.", "The polarisations' onsets lie close together: their spread, from where one reaches 1 per μm to where all do, is 0.03 eV.", "Up to 10 eV, the mean ε₂, smoothed, has peaks of 2.0 at 3.2 eV, 2.1 at 5.8 eV, 4.0 at 6.4 eV and 1.2 at 8.2 eV.", "The mean index rises by 0.0608 from 656 to 486 nm, for an Abbe number of 13.6, which doesn't count, since the crystal absorbs at or near those wavelengths.", "Sunlight (AM1.5G) offers 4.8 mA/cm² above the band gap of 2.62 eV, of which a film 500 nm thick on a mirror, with no reflection at its front, absorbs 1.7 by direct transitions. With only the radiative loss of a perfect absorber with that gap, a film's efficiency would be 3.6%."]}, "run_times": {"this_property": ["HSE06 single point with band energies (34 atoms, 25 k-points, bands at 4 k-points): 86 s on 16 vCPUs (AMD EPYC).", "r²SCAN single point with independent-particle optics, 2 runs (34 atoms, 50 k-points): 22 s (1 k-point for the optics, 53 empty bands) and 5.8 min (106 empty bands) on 16 vCPUs (AMD EPYC).", "Together these used 2.0 vCPU-hours."]}}